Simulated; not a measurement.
{"formula": "Rb4La3YS8", "space_group": "R-3m", "property": "spin–orbit splittings at the band edges", "method": {"name": "r²SCAN with spin–orbit coupling", "program": "dft", "known_error": "In our tests on 11 semiconductors with no atom heavier than tellurium, r²SCAN's split-off energies were typically 5% under the measured ones (in Carrier and Wei, arXiv:cond-mat/0403409), while its gaps are usually too narrow, and its spin splittings have had only one test against measurement (Sakano et al., arXiv:1205.3005)."}, "notes": ["The bands, and so the gap, were made self-consistent with spin–orbit coupling, with no atom moved.", "The crystal has an inversion, which with time reversal keeps every level twofold, so no band's spins are split.", "The remaining notes are on the crystal's structure and ground state.", "The gap in r²SCAN+rVV10 is typically 20 to 30% too narrow, by our tests."], "values": {"r²SCAN_gap_without_the_coupling_eV": 2.84, "r²SCAN_gap_with_the_coupling_eV": 2.8, "valence_top_at": "Γ", "conduction_bottom_at": "Γ", "valence_spin_splitting_meV": 0, "valence_spin_splitting_coefficient_α_eV_Å": 0, "conduction_spin_splitting_meV": 0, "conduction_spin_splitting_coefficient_α_eV_Å": 0}, "structure": {"cell": {"a": 8.466, "c": 22.824}, "sites": [["Rb", "3a", 0, 0, 0], ["Rb", "9e", 0.5, 0, 0], ["La", "9d", 0.5, 0, 0.5], ["Y", "3b", 0, 0, 0.5], ["S", "6c", 0, 0, 0.2342], ["S", "18h", 0.1611, 0.8389, 0.566]], "relaxed_in": "r²SCAN+rVV10", "starting_structure": "a calculated one from the Alexandria database"}, "ground_state": {"method": "r²SCAN+rVV10", "program": "dft", "energy_above_hull_meV_per_atom": 8, "magnetic_order": "none"}, "notes_on_the_results": {"notes": ["Without the coupling, the conduction edge at Γ has three levels within 64 meV. With it, the second pair of levels there lies 65 meV higher than the first, and the third 66 meV higher. The closest fit to one threefold level has a split-off energy of 2.1 meV. That doesn't count as a value, since they may be unrelated f levels of La.", "Without the coupling, the valence edge isn't a threefold level that lies clear of the other bands, so it gets no split-off energy."]}, "run_times": {"this_property": ["r²SCAN single point, 2 runs (16 atoms): 9 s (25 k-points) and 18 s (108 k-points) on 4 vCPUs (Intel Xeon).", "r²SCAN single point with band energies (16 atoms, 25 k-points, bands at 35 k-points): 6 s on 16 vCPUs (AMD EPYC).", "r²SCAN single point with band energies (16 atoms, 25 k-points, bands at 3 k-points): 9 s on 4 vCPUs (Intel Xeon).", "r²SCAN+SOC single point with band energies (16 atoms, 25 k-points, with a search for the band edges over many further k-points): 15 s on 16 vCPUs (AMD EPYC).", "Together these used 8.0 vCPU-minutes."]}}